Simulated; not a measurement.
{"series": "Loss of C2H4 from In(C2H4)Z3 as a neutral molecule, in the gas", "what_changes": "the ligand Z, which stays", "about": "These values are gathered from the members' own records, and the series may have further members that aren't given here. A pair of members is compared in the methods that have both. The methods disagree on it if two put it in opposite orders, each by more than any stated margin, and it's otherwise too close to tell if one is within that margin. Signs are counted likewise. A percentage is null where the mean size is within the margin. Agreement between methods doesn't show that they're right.", "quantities": [{"quantity": "the reaction's enthalpy at 298 K, in kJ/mol", "methods_and_checks": ["Single points, in Gaussian bases, on PBE0-D3(BJ) structures, with shared vibrational and spin–orbit terms. CCSD(T) is in a triple-zeta basis, with MP2's correction to quadruple zeta. A member may never have been made. The check that follows covers only the members that are marked as within it. On 25 measured binding enthalpies of neutral ligands (mostly CO on transition metals, and amines and ethers on group 13), ωB97M-V is off by a mean of 13 kJ/mol (12%), and misses the marks that were set beforehand."], "members": [{"member": "InH3(C2H4) (Z = H)", "note": "It's within the check.", "ωB97M-V": 33.1, "PBE0-D3(BJ)": 34.8, "r²SCAN-D4": 37.6, "ωB97M(2)": 33.7, "CCSD(T)": 32.2}, {"member": "InMe3(C2H4) (Z = Me)", "note": "It's within the check. In the lowest form found, C2H4 is only loosely held, over 1.3 times the sum of the covalent radii from the centre.", "ωB97M-V": 27.2, "PBE0-D3(BJ)": 26.6, "r²SCAN-D4": 28.8, "ωB97M(2)": 26.6, "CCSD(T)": 26.6}, {"member": "InF3(C2H4) (Z = F)", "note": "It's within the check.", "ωB97M-V": 72.5, "PBE0-D3(BJ)": 71.0, "r²SCAN-D4": 75.0, "ωB97M(2)": 72.7, "CCSD(T)": 71.2}, {"member": "InBr3(C2H4) (Z = Br)", "note": "It's within the check.", "ωB97M-V": 48.7, "PBE0-D3(BJ)": 48.2, "r²SCAN-D4": 48.1, "ωB97M(2)": 48.5, "CCSD(T)": 47.1}], "agreement": {"margin": 4.0, "all methods": {"on_each_member's_sign": {"agree": 4, "disagree": 0}, "on_each_pair's_order": {"agree": 6, "disagree": 0}}, "PBE0-D3(BJ) against ωB97M-V": {"on_each_member's_sign": {"agree": 4, "disagree": 0}, "on_each_pair's_order": {"agree": 6, "disagree": 0}, "mean_difference": -0.225, "mean_absolute_difference_as_percent_of_the_mean_size": 2.4, "mean_absolute_difference_in_changes_between_members_as_percent_of_their_mean_size": 6.4}, "r²SCAN-D4 against ωB97M-V": {"on_each_member's_sign": {"agree": 4, "disagree": 0}, "on_each_pair's_order": {"agree": 6, "disagree": 0}, "mean_difference": 2.0, "mean_absolute_difference_as_percent_of_the_mean_size": 5.1, "mean_absolute_difference_in_changes_between_members_as_percent_of_their_mean_size": 10.7}, "ωB97M(2) against ωB97M-V": {"on_each_member's_sign": {"agree": 4, "disagree": 0}, "on_each_pair's_order": {"agree": 6, "disagree": 0}, "mean_difference": 0.0, "mean_absolute_difference_as_percent_of_the_mean_size": 0.9, "mean_absolute_difference_in_changes_between_members_as_percent_of_their_mean_size": 2.6}, "CCSD(T) against ωB97M-V": {"on_each_member's_sign": {"agree": 4, "disagree": 0}, "on_each_pair's_order": {"agree": 6, "disagree": 0}, "mean_difference": -1.1, "mean_absolute_difference_as_percent_of_the_mean_size": 2.4, "mean_absolute_difference_in_changes_between_members_as_percent_of_their_mean_size": 2.2}}}]}